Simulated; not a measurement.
{"property": "segregation of a dopant, solute or vacancy to a planar fault", "host": "Rh", "host_structure": "fcc", "fault": "coherent twin boundary on (1 1 1)", "guest": "Ge on a site of Rh", "series": ["Guests on sites of Rh at the coherent twin boundary on (1 1 1) in fcc Rh"], "definition": "A segregation energy is that of the cell with the guest at a site, less that with it at the reference, 8.8 Å from the fault's middle. A negative one means that the fault binds the guest.", "method": "r²SCAN, with plane waves and PAW, in a fixed periodic cell of 192 sites, in which the faults lie 18 Å apart and the guest 9.3 Å from its images. The learned potential PET-MAD, which knows no charge, relaxed 15 starts, with the guest or its neighbours pushed off each site. r²SCAN relaxed every atom, from each ideal site, keeping each start's symmetry. The plane waves faded out smoothly about a cutoff of 450 eV, with Gaussian smearing of 0.2 eV, and energies are taken to zero width. It was relaxed on 4×4×1 k-points, and its energy is on 7×7×2. The DFT code's search for lower electronic states ran on each final structure, on the coarser mesh, and included magnetic ones. PBEsol and RPBE repeated the main sites as single points on r²SCAN's structures, at 360 and 360 eV. The structures were scaled by 0.995 for PBEsol and 1.014 for RPBE, which brings the pure host to that functional's own volume. There is no spin–orbit coupling, and no vibration or temperature. Neighbours are listed out to 3.28 Å, or to 1.22 times the nearest one's distance if that is more.", "known_errors": "No segregation energy has been checked directly. The changes that they imply in an intrinsic fault's energy missed their check against four measured alloys of Cu and Ag, with 5 to 10% of solute: all fell, as measured, but the median error was 75% (8 mJ/m²), and the three of Cu fell too far. Wider or longer cells, or denser k-meshes, moved the energies of ten substitutional solutes in nonmagnetic elemental metals by 0.005 eV (5%) on average, and at most by 0.02. Larger cells weren't tried in compounds. A search with three times the starts and no symmetry changed one of 13 cases drawn at random, none of them an interstitial, by over 0.01 eV. That was Ni in TiN, by 0.06, which can leave its site in several directions. A metal's expansion is an estimate, corrected by the finer mesh's stress and a guessed stiffness, and can differ by 0.05 Å from its relaxed structure's.", "segregation_energy_on_the_site_nearest_the_fault's_middle_eV": {"r2SCAN": -0.055, "PBEsol": -0.066, "RPBE": -0.054}, "agreement": "The methods agree on the sign. They span 0.012, or 21% of their mean size.", "lowest_site_near_the_fault": {"height_ang": -2.2, "segregation_energy_eV": {"r2SCAN": -0.059, "PBEsol": -0.053, "RPBE": -0.048}}, "sites": [{"height_ang": 0.0, "segregation_energy_eV": {"r2SCAN": -0.055, "PBEsol": -0.066, "RPBE": -0.054}, "r2SCAN": {"without_the_guest": {"stacking": "hexagonal", "neighbours_ang": "6 Rh at 2.688, 6 Rh at 2.693", "bader_charge_e": -0.01}, "neighbours_ang": "12 Rh at 2.684", "move_off_the_site_ang": 0.0, "bader_charge_e": 0.45, "segregation_on_the_coarser_mesh_eV": -0.062}}, {"height_ang": -2.2, "segregation_energy_eV": {"r2SCAN": -0.059, "PBEsol": -0.053, "RPBE": -0.048}, "r2SCAN": {"without_the_guest": {"stacking": "cubic", "neighbours_ang": "3 Rh at 2.682, 6 Rh at 2.688, 3 Rh at 2.693", "bader_charge_e": 0.01}, "neighbours_ang": "6 Rh at 2.677, 3 Rh at 2.682, 3 Rh at 2.691", "move_off_the_site_ang": 0.01, "bader_charge_e": 0.48, "segregation_on_the_coarser_mesh_eV": -0.086}}, {"height_ang": -4.39, "segregation_energy_eV": {"r2SCAN": 0.007}, "r2SCAN": {"without_the_guest": {"stacking": "cubic", "neighbours_ang": "3 Rh at 2.682, 9 Rh at 2.688", "bader_charge_e": 0.0}, "neighbours_ang": "9 Rh at 2.680, 3 Rh at 2.686", "move_off_the_site_ang": 0.01, "bader_charge_e": 0.47, "segregation_on_the_coarser_mesh_eV": -0.001}}, {"height_ang": -6.58, "segregation_energy_eV": {"r2SCAN": 0.003}, "r2SCAN": {"without_the_guest": {"stacking": "cubic", "neighbours_ang": "12 Rh at 2.688", "bader_charge_e": 0.0}, "neighbours_ang": "6 Rh at 2.678, 3 Rh at 2.687, 3 Rh at 2.693", "move_off_the_site_ang": 0.0, "bader_charge_e": 0.46, "segregation_on_the_coarser_mesh_eV": 0.0}}, {"height_ang": -8.78, "role": "the reference", "stands_at_eV": 0.0, "r2SCAN": {"without_the_guest": {"stacking": "cubic", "neighbours_ang": "12 Rh at 2.688", "bader_charge_e": 0.0}, "neighbours_ang": "6 Rh at 2.678, 6 Rh at 2.689", "move_off_the_site_ang": 0.0, "bader_charge_e": 0.46}}], "change_in_the_fault's_energy_for_each_percent_of_those_sites_mJ_per_m2": {"about": "It's an estimate for dilute guests spread at random, with no segregation. One part sums the energies on the 5 atomic planes of Rh nearest the fault, and is uncertain by about 0.6, from the reference alone. The other is from the fault's own stress, as each per cent changes the lattice by +0.008%, taken as alike along all axes.", "r2SCAN": -4.1, "its_parts": {"from_the_sites": -4.0, "from_the_lattice": -0.1}}, "relaxation_volume_at_the_reference_from_the_cell's_pressure_r2SCAN_ang3": 0.3, "clean_fault_r2SCAN": {"energy_mJ_per_m2": 118, "expansion_along_the_normal_ang": 0.0, "volume_for_each_site_ang3": 13.73}, "perfect_crystal_r2SCAN": {"space_group": "Fm-3m (225)", "unstrained_cell_to_which_the_indices_refer": {"a_ang": 3.801, "b_ang": 3.801, "c_ang": 3.801, "alpha": 90.0, "beta": 90.0, "gamma": 90.0}, "bulk_modulus_at_fixed_shape_and_sites_GPa": 281}, "structures_r2SCAN": {"about": "The atoms are those nearest the guest, in Å from it, with z along the fault's normal.", "cell_ang": [[8.063, -4.655, 0.0], [0.0, 9.311, 0.0], [0.0, 0.0, 35.118]], "at_a_height_of_0.0_ang": ["Ge 0.000 0.000 0.000", "Rh 1.333 2.327 0.000", "Rh 2.682 -0.010 0.000", "Rh -1.349 -2.318 0.000", "Rh 1.349 -2.318 0.000", "Rh -2.682 -0.010 0.000", "Rh -1.333 2.327 0.000", "Rh -1.342 0.775 -2.194", "Rh -1.342 0.775 2.194", "Rh 0.000 -1.549 -2.194", "Rh 0.000 -1.549 2.194", "Rh 1.342 0.775 -2.194", "Rh 1.342 0.775 2.194", "Rh -2.691 -1.553 -2.205", "Rh -2.691 -1.553 2.205", "Rh 2.691 -1.553 -2.205", "Rh 2.691 -1.553 2.205", "Rh 0.000 3.107 -2.205", "Rh 0.000 3.107 2.205", "Rh 4.028 2.326 0.000", "Rh 0.000 -4.651 0.000", "Rh -4.028 2.326 0.000", "Rh -1.343 -0.775 -4.386", "Rh -1.343 -0.775 4.386", "Rh 0.000 1.551 -4.386", "Rh 0.000 1.551 4.386", "Rh 1.343 -0.775 -4.386", "Rh 1.343 -0.775 4.386", "Rh 4.031 0.778 -2.200", "Rh 4.031 0.778 2.200"], "at_the_reference": ["Ge 0.000 0.000 0.000", "Rh 1.339 2.320 0.000", "Rh 2.678 0.000 0.000", "Rh -1.339 -2.320 0.000", "Rh 1.339 -2.320 0.000", "Rh -2.678 0.000 0.000", "Rh -1.339 2.320 0.000", "Rh 1.342 0.775 -2.197", "Rh -1.342 -0.775 2.197", "Rh 1.342 -0.775 2.197", "Rh 0.000 -1.550 -2.197", "Rh 0.000 1.550 2.197", "Rh -1.342 0.775 -2.197", "Rh 2.689 1.552 2.196", "Rh -2.689 -1.552 -2.196", "Rh 0.000 -3.104 2.196", "Rh 2.689 -1.552 -2.196", "Rh -2.689 1.552 2.196", "Rh 0.000 3.104 -2.196", "Rh 4.032 2.328 0.000", "Rh 0.000 4.655 0.000", "Rh 4.032 -2.328 0.000", "Rh 2.692 -3.103 2.194", "Rh 1.341 -3.883 -2.194", "Rh -1.341 3.883 2.194", "Rh -2.692 3.103 -2.194", "Rh 1.342 0.775 4.394", "Rh -1.342 -0.775 -4.394", "Rh 0.000 -1.550 4.394", "Rh 1.342 -0.775 -4.394"]}, "run_times": ["r²SCAN relaxation of the perfect crystal, in the DFT code (1 atoms): 13 s on 8 vCPUs (AMD EPYC).", "r²SCAN relaxation of a fault, with single points of it and of the perfect crystal, in the DFT code (16 atoms): 461 s on 16 vCPUs (AMD EPYC).", "a search of a guest's sites and forms on the learned potential PET-MAD (192 atoms): 61 s on 16 vCPUs (Intel Xeon).", "r²SCAN runs of the wide cell without a guest, in the DFT code, 2 runs (192 atoms): 171 to 958 s each on 16 vCPUs (AMD EPYC, Intel Xeon).", "r²SCAN relaxation and single point of a guest at one site, in the DFT code, 5 runs (192 atoms): 1,387 to 6,686 s each on 32 vCPUs (AMD EPYC, Intel Xeon).", "PBEsol search for the perfect crystal's volume, in the DFT code (1 atoms): 7 s on 8 vCPUs (AMD EPYC).", "PBEsol single points on r²SCAN's structures, in the DFT code, 3 runs (192 atoms): 865 to 1,892 s each on 16 vCPUs (AMD EPYC).", "RPBE search for the perfect crystal's volume, in the DFT code (1 atoms): 8 s on 8 vCPUs (AMD EPYC).", "RPBE single points on r²SCAN's structures, in the DFT code, 3 runs (192 atoms): 893 to 2,358 s each on 16 vCPUs (AMD EPYC)."]}